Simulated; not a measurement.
{"formula": "Ru3Al2Ge", "space_group": "Cmmm", "property": "electric field gradients and quadrupole couplings", "method": {"name": "r²SCAN", "program": "dft", "known_error": "In our tests on 74 crystals, 83 quadrupole couplings of various elements lay typically 10% from the measured ones, and within 25% four times in five, though small ones can be far off."}, "notes": ["The gradients are for atoms at rest. Vzz is the tensor's principal value of largest size. A coupling is the size of eQVzz/h, for the isotope's tabulated quadrupole moment Q (Stone, IAEA, INDC(NDS)-0833, 2021). A site's number counts its element's sites in the structure's order."], "caution": "Some of these results are doubtful; see the notes after them.", "values": {"sites": {"Ru1": {"Vzz_1e21_V_per_m2": -3.09, "asymmetry": 0.58, "isotope": "101Ru", "quadrupole_coupling_size_MHz": 34.4, "highest_NQR_line_MHz": 9.75}, "Ru2": {"Vzz_1e21_V_per_m2": 1.13, "asymmetry": 0.52, "isotope": "101Ru", "quadrupole_coupling_size_MHz": 12.6, "highest_NQR_line_MHz": 3.6}, "Al": {"Vzz_1e21_V_per_m2": 0.35, "asymmetry": 0.98, "isotope": "27Al", "quadrupole_coupling_size_MHz": 1.25, "highest_NQR_line_MHz": 0.33}, "Ge": {"Vzz_1e21_V_per_m2": -2.44, "asymmetry": 0.71, "isotope": "73Ge", "quadrupole_coupling_size_MHz": 11.5, "highest_NQR_line_MHz": 1.84}}}, "structure": {"cell": {"a": 4.216, "b": 12.645, "c": 2.99}, "sites": [["Ru", "2a", 0, 0, 0], ["Ru", "4i", 0, 0.3376, 0], ["Al", "4j", 0, 0.171, 0.5], ["Ge", "2c", 0.5, 0, 0.5]], "relaxed_in": "r²SCAN", "starting_structure": "a calculated one from the Alexandria database"}, "ground_state": {"method": "r²SCAN", "program": "dft", "energy_above_hull_meV_per_atom": 0, "magnetic_order": "none"}, "notes_on_the_results": {"notes": ["By Löwdin's projections, Al's p orbital along the axis of Vzz holds 0.70 electrons, and the two across it 0.71 each on average. These counts move charge from anions to cations, so they compare only between sites with like neighbours, and to about 0.03 electron. In our tests an imbalance of under 0.2 electron followed the gradient poorly.", "At Ru1, Ru2 and Ge, a coarser mesh of k-points may change the gradient by up to a quarter, or by 0.04 × 10²¹ V/m² where it is small.", "Where the asymmetry is near 1, Vzz's sign and axis say little."]}, "run_times": {"this_property": ["r²SCAN single point with electric field gradients (6 atoms, 5,100 k-points): 14 s on 16 vCPUs (AMD EPYC).", "r²SCAN single point with electric field gradients (6 atoms, 2,304 k-points): 21 s on 4 vCPUs (AMD EPYC).", "r²SCAN single point (6 atoms, 1,080 k-points): 23 s on 4 vCPUs (AMD EPYC).", "Together these used 6.7 vCPU-minutes."]}}